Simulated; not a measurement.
{"material": "amorphous Ge₆Te₆₀Se₃₄", "nominal_atomic_percent": {"Ge": 6.0, "Se": 34.0, "Te": 60.0}, "how_its_cells_were_made": "A learned potential (a NEP) cooled 6 melts of about 100 atoms (starting temperature 1200 K) at 0.7 K/ps, under 0.3 GPa, and another, PET-MAD, annealed them. VASP, in r²SCAN+rVV10 without spin, then relaxed each glass's atoms and volume at 0 K. The melts were cooled under a load, which was chosen to bring six trial glasses near their measured densities. So fast a quench leaves more disorder than a real glass has, and the composition may really crystallise or unmix.", "cell": "Number 4 of 6. One cell's values scatter about the glass's.", "atoms_in_the_cell": {"Ge": 6, "Se": 34, "Te": 60}, "structure": {"method": "A learned potential's quench, last relaxed in r²SCAN+rVV10 by our DFT code.", "cubic_cell_side_angstrom": 14.985, "positions_angstrom": {"Ge": [[0.88, 0.76, 13.0], [12.85, 1.92, 13.97], [2.34, 0.82, 4.9], [9.92, 2.65, 12.31], [9.89, 1.32, 7.18], [3.15, 6.2, 11.19]], "Se": [[4.68, 1.35, 4.74], [1.54, 2.28, 6.69], [9.59, 1.96, 14.63], [9.98, 14.68, 5.47], [11.07, 0.54, 9.16], [8.02, 6.78, 3.21], [4.28, 6.38, 3.13], [14.57, 10.88, 9.77], [3.85, 6.79, 9.0], [12.99, 12.49, 6.83], [13.18, 8.53, 7.64], [3.24, 0.37, 13.01], [2.86, 4.19, 6.1], [7.7, 2.12, 7.49], [11.4, 2.97, 6.23], [11.55, 2.78, 0.78], [8.77, 13.77, 1.04], [7.23, 7.68, 7.71], [2.12, 13.52, 5.59], [3.81, 10.11, 4.13], [0.23, 1.18, 10.82], [1.48, 6.68, 14.77], [13.18, 11.15, 1.18], [4.6, 4.51, 12.04], [7.25, 0.06, 2.25], [12.24, 3.0, 11.97], [14.91, 9.52, 13.46], [13.26, 8.81, 1.64], [12.76, 6.52, 5.17], [12.15, 0.04, 2.12], [12.57, 6.12, 13.56], [0.11, 2.54, 14.39], [7.59, 8.28, 13.74], [1.02, 5.22, 11.22]], "Te": [[2.63, 11.83, 0.09], [3.77, 8.27, 12.65], [6.27, 1.33, 10.77], [3.4, 13.63, 1.99], [6.34, 3.56, 2.3], [7.82, 9.13, 4.79], [0.66, 12.38, 3.78], [1.6, 9.75, 11.4], [3.39, 14.98, 8.5], [7.61, 4.79, 7.41], [8.37, 2.14, 3.48], [12.44, 0.98, 4.68], [3.96, 2.78, 10.19], [14.49, 10.66, 5.78], [10.57, 7.85, 2.03], [9.44, 0.34, 11.07], [10.5, 6.27, 10.71], [2.8, 8.41, 2.49], [14.54, 13.39, 10.54], [12.34, 12.67, 3.17], [8.45, 4.71, 11.56], [11.79, 5.42, 3.09], [6.41, 11.59, 10.79], [14.47, 6.89, 9.82], [9.51, 12.03, 2.78], [5.99, 7.89, 9.96], [3.11, 12.82, 10.31], [2.34, 10.97, 8.48], [5.18, 10.88, 14.53], [12.27, 14.32, 13.97], [10.99, 5.19, 8.13], [14.31, 14.37, 7.91], [6.09, 14.17, 5.11], [5.33, 11.11, 7.37], [8.73, 10.03, 11.14], [10.8, 9.37, 7.58], [5.81, 6.73, 14.69], [8.57, 10.01, 0.61], [7.92, 11.74, 6.31], [14.09, 5.99, 0.67], [12.85, 10.17, 12.04], [14.9, 13.49, 14.0], [9.14, 5.18, 4.91], [10.69, 11.3, 9.66], [2.72, 4.34, 2.82], [14.21, 3.1, 3.74], [2.88, 4.54, 0.05], [6.31, 10.24, 2.39], [11.22, 8.27, 13.48], [0.14, 7.28, 4.23], [1.03, 1.31, 2.68], [6.6, 2.1, 13.34], [10.82, 9.44, 4.45], [13.64, 4.55, 8.63], [1.54, 6.35, 6.42], [4.43, 0.72, 0.24], [6.39, 12.99, 13.16], [7.77, 4.81, 0.27], [6.02, 14.05, 7.9], [5.15, 8.53, 6.05]]}}, "density": {"method": "The volume that VASP's r²SCAN+rVV10 gave after the learned potential's quench.", "known_error": "It was about 4% under the measured density in 32 chalcogenide glasses and films.", "g_per_cm3": 5.32}, "thermal_conductivity": {"method": "Calculated by the harmonic theory of Allen and Feldman, in r²SCAN+rVV10 without spin, by our plane-wave PAW DFT code. That relaxed the cell's atoms again at its volume, to 0.003 eV/Å, and found its force constants by perturbation theory, at 300 eV and Γ. They were interpolated to 4×4×4 wavevectors. The long-ranged forces of the Born charges are left out in this cell, where the filled and empty levels at that k-point, which may be a defect's, lie within 0.5 eV, and the levels there are smeared by 0.05 eV. A mode's diffusivity sums its couplings to the others by the heat flux, and we gave that sum's delta function a Gaussian's standard deviation of 0.28 meV, which is four spacings of the lower half of the modes. The modes have Bose–Einstein statistics, and the structure is frozen at every temperature. Anharmonicity, the long free paths of sound waves, any electrons' heat and a film's interfaces are left out.", "known_error": "It usually reads low, and it failed its check on changes. For about 35 chalcogenide glasses and films at room temperature, it gave a median of about 0.75 of the measured value, and 0.6 to 1.15 for eight in ten. Most bulk selenides read about 0.7, as did Ge₂Sb₂Te₅, the best-measured film, while one laboratory's films and two Te-rich glasses mostly read high. It followed the changes among bulk Ge–Ga–Se glasses, but among like tellurides it did worse than assuming none. Other temperatures are unchecked, and many such glasses soften or crystallise below 600 K.", "cautions": ["Some of these results are doubtful; see the notes after them."], "at_300_k_w_per_m_k": 0.144, "along_x_y_and_z_at_300_k_w_per_m_k": [0.144, 0.141, 0.148], "by_temperature_w_per_m_k": {"100 K": 0.137, "150 K": 0.141, "200 K": 0.143, "250 K": 0.144, "300 K": 0.144, "400 K": 0.145, "500 K": 0.145, "600 K": 0.145}, "notes_on_the_results": {"cautions": ["In this cell, some interpolated modes away from Γ are imaginary, and are left out."]}}, "run_times": ["r²SCAN+rVV10 relaxation, perturbation theory and Allen–Feldman sums in our DFT code (100 atoms): 2,932 s on 16 vCPUs (AMD EPYC)."]}